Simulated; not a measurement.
{"formula": "Tb", "space_group": "P6_3/mmc", "property": "orbital make-up of the electronic states", "method": {"name": "r²SCAN, with Löwdin's projections of the states", "program": "our DFT code", "known_error": "In our tests on 61 crystals, our DFT code and VASP agreed within 0.05 eV on a centre and 1 point on a share nine times in ten, but another choice of orbitals often changes a share by 10 to 60% of itself, and typically moves a centre by 0.1 eV, or by 0.3 for an early metal's d and 0.7 for a metal's p."}, "notes": ["Our DFT code projects the states on free atoms' orbitals, made orthogonal by Löwdin's method, and our own script averages over energy, so counts and shares are approximate.", "A shell's centre is the mean energy of the middle 80% of its filled states, over all its element's atoms, and its marks are the means around their 10% and 90% points. Its count includes its share of the bonds, so a formally empty shell has one too.", "Energies are from the Fermi level, and states are counted down to −17 eV. A shell may have gaps between its marks, so its centre is a mean and needn't be a level. Weight in a distant band can pull a mark far out, and the centre too.", "Densities of states are of both spins, and are converged to about 5%, except beside narrow peaks and in dips. Those at the Fermi level are averaged over about 0.1 eV, so beside a steep edge they take in its tail.", "The rest of the states lies in shells that aren't named, such as most elements' outer s, or in no orbital, as between the atoms. Most metals' empty p shells aren't projected on, so their neighbours' counts and shares take in part of that weight.", "The d shell of Tb is wide enough to take in part of the neighbours' states, so its weight in the filled states and at the Fermi level can be too high.", "The remaining notes are on the crystal's structure and ground state.", "Tb is calculated as trivalent, with its 4f electrons held in the core, so their moment and levels are left out. Its PAW file is pslibrary's, regenerated with an added f projector that was set by agreement with VASP."], "caution": "The crystal's structure or ground state is in some doubt; see the notes after the results.", "values": {"filled_shells": {"Tb 5d": {"electrons_per_atom": 2.1, "centre_eV": -1.07, "lower_mark_eV": -2.2, "upper_mark_eV": -0.2}}, "states_at_the_fermi_level_per_eV_per_atom": 1.19, "mean_states_per_eV_per_atom_in_ranges_from_the_fermi_level": {"−1.5 to 0 eV": 1.14, "−0.3 to 0 eV": 0.97, "0 to 0.3 eV": 1.34, "0 to 1.5 eV": 1.42}, "shares_at_the_fermi_level_percent": {"Tb 5d": 91, "the rest": 9}, "states_at_the_fermi_level_per_eV_per_atom_of_its_element": {"Tb 5d": 1.09}}, "structure": {"cell": {"a": 3.632, "c": 5.721}, "sites": [["Tb", "2c", "1/3", "2/3", 0.25]], "relaxed_in": "r²SCAN", "starting_structure": "a measured one from the Crystallography Open Database"}, "ground_state": {"method": "r²SCAN", "program": "our DFT code", "energy_above_hull_meV_per_atom": 0, "magnetic_order_without_4f_moments": "antiferromagnetic", "kind_of_order_is_decided_in_this_method": false}, "notes_on_the_results": {"notes": ["Within 1.5 eV of the Fermi level the density of states, per eV and atom and averaged over about 0.1 eV, is highest (2.00) at +1.20 eV. Within 1.5 eV of the Fermi level it is lowest (0.82) at +0.65 eV.", "The remaining notes are on the crystal's structure and ground state.", "The magnetic order is undecided, since the lowest states are too close to rank with confidence. DFT often gives a metal weak moments, outside its 4f shells, that the real one lacks, so this one's may not be real. In the real crystal, ordered 4f spins can induce such weak moments, and set their order."]}, "run_times": {"this_property": ["Our DFT code, r²SCAN single point with density of states, 2 runs (4 atoms, 363 k-points, 2,646-point k-mesh for the density of states, spin-polarised): 13 to 16 s each on 16 vCPUs (AMD EPYC)."]}}